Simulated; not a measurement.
{"formula": "Ca3PtCu3", "space_group": "C2/m", "property": "electric field gradients and quadrupole couplings", "method": {"name": "r²SCAN", "program": "dft", "known_error": "These runs use's own PAW data, which differ from the ground state's."}, "notes": ["The gradients are for atoms at rest. Vzz is the tensor's principal value of largest size. A coupling is the size of eQVzz/h, for the isotope's tabulated quadrupole moment Q (Stone, IAEA, INDC(NDS)-0833, 2021). A site's number counts its element's sites in the structure's order.", "Spin–orbit coupling is left out, which can move the gradients at and beside Pt. In our tests it moved some heavy elements' by next to nothing, and Bi's in Bi₂Se₃ by over half.", "We haven't compared a gradient at Pt with measurement, so the known error doesn't cover it."], "caution": "Some of these results are doubtful; see the notes after them.", "structure": {"cell": {"a": 10.333, "b": 4.253, "c": 14.61, "beta": 109.75}, "sites": [["Ca", "4i", 0.046, 0, 0.3925], ["Ca", "4i", 0.1069, 0, 0.9226], ["Ca", "4i", 0.2576, 0, 0.2402], ["Pt", "4i", 0.2528, 0, 0.615], ["Cu", "4i", 0.3711, 0, 0.4632], ["Cu", "4i", 0.406, 0, 0.9233], ["Cu", "4i", 0.4504, 0, 0.7718]], "relaxed_in": "r²SCAN", "starting_structure": "a calculated one from the Alexandria database"}, "values": {"sites": {"Ca1": {"Vzz_1e21_V_per_m2": 1.54, "asymmetry": 0.86, "isotope": "43Ca", "quadrupole_coupling_size_MHz": 1.52, "highest_NQR_line_MHz": 0.3}, "Ca2": {"Vzz_1e21_V_per_m2": -0.98, "asymmetry": 0.27, "isotope": "43Ca", "quadrupole_coupling_size_MHz": 0.966, "highest_NQR_line_MHz": 0.206}, "Ca3": {"Vzz_1e21_V_per_m2": 1.54, "asymmetry": 0.02, "isotope": "43Ca", "quadrupole_coupling_size_MHz": 1.52, "highest_NQR_line_MHz": 0.325}, "Pt": {"Vzz_1e21_V_per_m2": 9.5, "asymmetry": 0.84, "Vzz_axis": "at 84° to its shortest bond (to Cu)"}, "Cu1": {"Vzz_1e21_V_per_m2": 2.24, "asymmetry": 0.32, "isotope": "63Cu", "quadrupole_coupling_size_MHz": 11.9, "highest_NQR_line_MHz": 6.05}, "Cu2": {"Vzz_1e21_V_per_m2": -2.43, "asymmetry": 0.67, "isotope": "63Cu", "quadrupole_coupling_size_MHz": 12.9, "highest_NQR_line_MHz": 6.94}, "Cu3": {"Vzz_1e21_V_per_m2": -4.86, "asymmetry": 0.42, "isotope": "63Cu", "quadrupole_coupling_size_MHz": 25.9, "highest_NQR_line_MHz": 13.3}}}, "ground_state": {"method": "r²SCAN", "program": "dft", "energy_above_hull_meV_per_atom": 88, "magnetic_order": "none"}, "notes_on_the_results": {"notes": ["By Löwdin's projections in the DFT code, Pt's d orbitals hold 9.26 electrons, and dxy + dx²−y² − (dxz + dyz)/2 − dz² is −0.03, with z along the axis of Vzz. These counts move charge from anions to cations, so they compare only between sites with like neighbours, and to about 0.03 electron. A positive imbalance makes Vzz more positive, but uneven p orbitals, which aren't counted, often outweigh it.", "The gradient at Pt is what is left of large parts that cancel.", "At Ca1, Ca2, Ca3, Cu1, Cu2 and Cu3, a coarser mesh of k-points may change the gradient by up to a quarter, or by 0.04 × 10²¹ V/m² where it is small.", "Where the asymmetry is near 1, Vzz's sign and axis say little."]}, "run_times": {"this_property": ["r²SCAN single point with electric field gradients (14 atoms, 735 k-points): 80 s on 16 vCPUs (Intel Xeon).", "r²SCAN single point with electric field gradients on a coarser k-mesh as a check (14 atoms, 288 k-points): 2.1 min on 4 vCPUs (Intel Xeon).", "r²SCAN single point (14 atoms, 288 k-points): 35 s on 16 vCPUs (Intel Xeon).", "Together these used 39 vCPU-minutes."]}}